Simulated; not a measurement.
{"series": "the reactions of one N vacancy (at N61, a vacancy of N) in a stack of Al₂SiO₅ on GaN(0001), by the reagent", "what_changes": "the reagent", "about": "These values are gathered from the members' own records, and the series may have further members that aren't given here. A pair of members is compared in the methods that have both. The methods disagree on it if two put it in opposite orders, each by more than any stated margin, and it's otherwise too close to tell if one is within that margin. Signs are counted likewise. A percentage is null where the mean size is within the margin. Agreement between methods doesn't show that they're right.", "quantities": [{"quantity": "the barrier from the start, in eV", "methods_and_checks": ["Plane-wave PAW DFT, with waves that fade out about a cutoff of 510 eV and end at 561, the one k-point (¼, ¼, ¼) and 0.01 eV of Gaussian smearing. A learned potential proposed each route, and r²SCAN and HSE06 each relaxed its ends and its elastic band, unless a member's note says otherwise. The other hybrids are single points on HSE06's path, and the other functionals on r²SCAN's. Each member has its own lowest route, so the partner atoms can differ, as well as what the series changes. A route has a start and an end. Each is this route's own local minimum, with the reactants or the products side by side, and their lowest form can lie well under it. Against 10 measured activation energies of H₂'s reaction with dangling bonds and of the H's loss, with zero-point terms, HSE06 was 0.35 eV off on average (16% of their size). That missed our marks, but beat predicting no change between like cases. The others' mean misses were: HISS 0.36 eV (17%), r²SCAN 0.39 eV (18%). At the Si and Ge of a channel, its barriers counted from H₂ in the gas were on average 0.33 eV too low (21%), and its energies to free an H atom 0.48 eV too high (18%). Some of the measured barriers count from H₂ dissolved in the oxide, which could move that first error by 0.1 eV (6%) either way. Those are all in Si, SiGe, SiC or SiO₂, and no other material's, passivant's or step's energy was checked."], "members": [{"member": "H that leaves", "note": "The step is H in the N vacancy → the vacancy + H on a nearby anion, in a cell of charge +2. In r²SCAN another route's end, with the products placed otherwise, lies 0.47 eV under this one's, so the barrier from there is that much higher.", "HSE06": 2.31, "HISS": 2.57, "r²SCAN": 2.25}, {"member": "H₂", "note": "The step is the N vacancy + H₂ → 2 H on its cations, in a cell of charge +1. In HSE06 and r²SCAN the start's H₂ is stretched, so it is bound to the site and not free. In HSE06 the start lies under 0.03 eV below the top, and so is hardly a minimum. In r²SCAN the start reacted as it relaxed, so it was relaxed again with Ga88–H276, Ga76–H276 and Ga77–H276 held apart, at about a learned potential's distance. It is no minimum, and energies that count from it depend on that distance. In r²SCAN the program warned that the band's barrier is doubtful. In r²SCAN no point of the path is higher than its start, which stands for the top.", "HSE06": 0.0, "HISS": 0.01, "r²SCAN": 0.0}], "agreement": {"margin": 0.05, "all methods": {"on_each_member's_sign": {"agree": 1, "disagree": 0, "too_close_to_tell": 1}, "on_each_pair's_order": {"agree": 1, "disagree": 0}}, "HISS against HSE06": {"on_each_member's_sign": {"agree": 1, "disagree": 0, "too_close_to_tell": 1}, "on_each_pair's_order": {"agree": 1, "disagree": 0}, "mean_difference": 0.135, "mean_absolute_difference_as_percent_of_the_mean_size": 11.7, "mean_absolute_difference_in_changes_between_members_as_percent_of_their_mean_size": 10.8}, "r²SCAN against HSE06": {"on_each_member's_sign": {"agree": 1, "disagree": 0, "too_close_to_tell": 1}, "on_each_pair's_order": {"agree": 1, "disagree": 0}, "mean_difference": -0.03, "mean_absolute_difference_as_percent_of_the_mean_size": 2.6, "mean_absolute_difference_in_changes_between_members_as_percent_of_their_mean_size": 2.6}}}, {"quantity": "the reverse barrier, in eV", "methods_and_checks": ["Plane-wave PAW DFT, with waves that fade out about a cutoff of 510 eV and end at 561, the one k-point (¼, ¼, ¼) and 0.01 eV of Gaussian smearing. A learned potential proposed each route, and r²SCAN and HSE06 each relaxed its ends and its elastic band, unless a member's note says otherwise. The other hybrids are single points on HSE06's path, and the other functionals on r²SCAN's. Each member has its own lowest route, so the partner atoms can differ, as well as what the series changes. A route has a start and an end. Each is this route's own local minimum, with the reactants or the products side by side, and their lowest form can lie well under it. Against 10 measured activation energies of H₂'s reaction with dangling bonds and of the H's loss, with zero-point terms, HSE06 was 0.35 eV off on average (16% of their size). That missed our marks, but beat predicting no change between like cases. The others' mean misses were: HISS 0.36 eV (17%), r²SCAN 0.39 eV (18%). At the Si and Ge of a channel, its barriers counted from H₂ in the gas were on average 0.33 eV too low (21%), and its energies to free an H atom 0.48 eV too high (18%). Some of the measured barriers count from H₂ dissolved in the oxide, which could move that first error by 0.1 eV (6%) either way. Those are all in Si, SiGe, SiC or SiO₂, and no other material's, passivant's or step's energy was checked."], "members": [{"member": "H that leaves", "note": "The step is H in the N vacancy → the vacancy + H on a nearby anion, in a cell of charge +2. In r²SCAN another route's end, with the products placed otherwise, lies 0.47 eV under this one's, so the barrier from there is that much higher.", "HSE06": 0.92, "HISS": 1.01, "r²SCAN": 0.81}, {"member": "H₂", "note": "The step is the N vacancy + H₂ → 2 H on its cations, in a cell of charge +1. In HSE06 and r²SCAN the start's H₂ is stretched, so it is bound to the site and not free. In HSE06 the start lies under 0.03 eV below the top, and so is hardly a minimum. In r²SCAN the start reacted as it relaxed, so it was relaxed again with Ga88–H276, Ga76–H276 and Ga77–H276 held apart, at about a learned potential's distance. It is no minimum, and energies that count from it depend on that distance. In r²SCAN the program warned that the band's barrier is doubtful. In r²SCAN no point of the path is higher than its start, which stands for the top.", "HSE06": 1.92, "HISS": 2.12, "r²SCAN": 1.97}], "agreement": {"margin": 0.05, "all methods": {"on_each_member's_sign": {"agree": 2, "disagree": 0}, "on_each_pair's_order": {"agree": 1, "disagree": 0}}, "HISS against HSE06": {"on_each_member's_sign": {"agree": 2, "disagree": 0}, "on_each_pair's_order": {"agree": 1, "disagree": 0}, "mean_difference": 0.145, "mean_absolute_difference_as_percent_of_the_mean_size": 10.2, "mean_absolute_difference_in_changes_between_members_as_percent_of_their_mean_size": 11.0}, "r²SCAN against HSE06": {"on_each_member's_sign": {"agree": 2, "disagree": 0}, "on_each_pair's_order": {"agree": 1, "disagree": 0}, "mean_difference": -0.03, "mean_absolute_difference_as_percent_of_the_mean_size": 5.6, "mean_absolute_difference_in_changes_between_members_as_percent_of_their_mean_size": 16.0}}}, {"quantity": "the reaction energy, in eV", "methods_and_checks": ["Plane-wave PAW DFT, with waves that fade out about a cutoff of 510 eV and end at 561, the one k-point (¼, ¼, ¼) and 0.01 eV of Gaussian smearing. A learned potential proposed each route, and r²SCAN and HSE06 each relaxed its ends and its elastic band, unless a member's note says otherwise. The other hybrids are single points on HSE06's path, and the other functionals on r²SCAN's. Each member has its own lowest route, so the partner atoms can differ, as well as what the series changes. A route has a start and an end. Each is this route's own local minimum, with the reactants or the products side by side, and their lowest form can lie well under it. Against 10 measured activation energies of H₂'s reaction with dangling bonds and of the H's loss, with zero-point terms, HSE06 was 0.35 eV off on average (16% of their size). That missed our marks, but beat predicting no change between like cases. The others' mean misses were: HISS 0.36 eV (17%), r²SCAN 0.39 eV (18%). At the Si and Ge of a channel, its barriers counted from H₂ in the gas were on average 0.33 eV too low (21%), and its energies to free an H atom 0.48 eV too high (18%). Some of the measured barriers count from H₂ dissolved in the oxide, which could move that first error by 0.1 eV (6%) either way. Those are all in Si, SiGe, SiC or SiO₂, and no other material's, passivant's or step's energy was checked."], "members": [{"member": "H that leaves", "note": "The step is H in the N vacancy → the vacancy + H on a nearby anion, in a cell of charge +2. In r²SCAN another route's end, with the products placed otherwise, lies 0.47 eV under this one's, so the barrier from there is that much higher.", "HSE06": 1.39, "HISS": 1.56, "r²SCAN": 1.44}, {"member": "H₂", "note": "The step is the N vacancy + H₂ → 2 H on its cations, in a cell of charge +1. In HSE06 and r²SCAN the start's H₂ is stretched, so it is bound to the site and not free. In HSE06 the start lies under 0.03 eV below the top, and so is hardly a minimum. In r²SCAN the start reacted as it relaxed, so it was relaxed again with Ga88–H276, Ga76–H276 and Ga77–H276 held apart, at about a learned potential's distance. It is no minimum, and energies that count from it depend on that distance. In r²SCAN the program warned that the band's barrier is doubtful. In r²SCAN no point of the path is higher than its start, which stands for the top.", "HSE06": -1.92, "HISS": -2.1, "r²SCAN": -1.97}], "agreement": {"margin": 0.05, "all methods": {"on_each_member's_sign": {"agree": 2, "disagree": 0}, "on_each_pair's_order": {"agree": 1, "disagree": 0}}, "HISS against HSE06": {"on_each_member's_sign": {"agree": 2, "disagree": 0}, "on_each_pair's_order": {"agree": 1, "disagree": 0}, "mean_difference": -0.005, "mean_absolute_difference_as_percent_of_the_mean_size": 10.6, "mean_absolute_difference_in_changes_between_members_as_percent_of_their_mean_size": 10.6}, "r²SCAN against HSE06": {"on_each_member's_sign": {"agree": 2, "disagree": 0}, "on_each_pair's_order": {"agree": 1, "disagree": 0}, "mean_difference": 0.0, "mean_absolute_difference_as_percent_of_the_mean_size": 3.0, "mean_absolute_difference_in_changes_between_members_as_percent_of_their_mean_size": 3.0}}}]}